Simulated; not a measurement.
{"formula": "V2CuGa", "space_group": "P4/mmm", "property": "Bader charges", "method": {"name": "r²SCAN, with Bader's analysis of the density", "program": "our DFT code", "known_error": "In our tests on over 100 crystals, our DFT code's and VASP's mean charges of an element differed by 0.01 e in the median, and by about 0.3 e at most, in perchlorates, where our DFT code's match a calculation with all the electrons."}, "notes": ["A Bader charge is not an oxidation state: in a salt it's usually smaller, and in an alloy it also counts how the atoms share the space.", "Our own script averages the atoms' charges, and gives any maximum of the density on a bond between two like atoms of a non-metal or metalloid to those atoms.", "Electrons between the atoms, as in an electride, count as an atom's unless the density has a maximum there.", "The remaining notes are on the crystal's structure and ground state.", "r²SCAN can give a metal moments that are too large, or that the real one lacks, and can choose the wrong order."], "structure": {"cell": {"a": 3.619, "c": 4.074}, "sites": [["V", "2e", 0, 0.5, 0.5], ["Cu", "1a", 0, 0, 0], ["Ga", "1c", 0.5, 0.5, 0]], "relaxed_in": "r²SCAN", "starting_structure": "a calculated one from the Alexandria database"}, "values": {"mean_charges_e": {"V": 0.65, "Cu": -0.76, "Ga": -0.54}, "mean_basin_volumes_Å3": {"V": 11.6, "Cu": 14.6, "Ga": 15.7}}, "ground_state": {"method": "r²SCAN", "program": "our DFT code", "energy_above_hull_meV_per_atom": 0, "magnetic_order": "antiferromagnetic"}, "run_times": {"this_property": ["Our DFT code, r²SCAN single point with Bader charges (8 atoms, 784 k-points, spin-polarised): 47 s on 4 vCPUs (AMD EPYC)."]}}